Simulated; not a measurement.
{"formula": "Sr2AgZn4Sn3", "space_group": "P-4m2", "property": "orbital make-up of the electronic states", "method": {"name": "r²SCAN, with Löwdin's projections of the states", "program": "our DFT code", "known_error": "In our tests on 61 crystals, our DFT code and VASP agreed within 0.05 eV on a centre and 1 point on a share nine times in ten, but another choice of orbitals often changes a share by 10 to 60% of itself, and typically moves a centre by 0.1 eV, or by 0.3 for an early metal's d and 0.7 for a metal's p."}, "notes": ["Our DFT code projects the states on free atoms' orbitals, made orthogonal by Löwdin's method, and our own script averages over energy, so counts and shares are approximate.", "A shell's centre is the mean energy of the middle 80% of its filled states, over all its element's atoms, and its marks are the means around their 10% and 90% points. Its count includes its share of the bonds, so a formally empty shell has one too.", "In our tests against measurement (in arXiv:1505.05245 and arXiv:2007.11150), r²SCAN put the d states of Zn and Cd 1.6 to 3.2 eV too high.", "Energies are from the Fermi level, and states are counted down to −12 eV, or −17 for Zn 3d, Sn 5s and Sn 5p. A shell may have gaps between its marks, so its centre is a mean and needn't be a level. Weight in a distant band can pull a mark far out, and the centre too.", "Densities of states are of both spins, and are converged to about 5%, except beside narrow peaks and in dips. Those at the Fermi level are averaged over about 0.1 eV, so beside a steep edge they take in its tail.", "The rest of the states lies in shells that aren't named, such as most elements' outer s, or in no orbital, as between the atoms. Most metals' empty p shells aren't projected on, so their neighbours' counts and shares take in part of that weight.", "The empty d shell of Sr is projected on for the shares, and not for the counts.", "The d shell of Sr is wide enough to take in part of the neighbours' states, so its weight at the Fermi level can be too high.", "These states are calculated without spin–orbit coupling, which would split Sn 5p."], "structure": {"cell": {"a": 4.509, "c": 11.423}, "sites": [["Sr", "2g", 0, 0.5, 0.2503], ["Ag", "1a", 0, 0, 0], ["Zn", "1c", 0.5, 0.5, 0.5], ["Zn", "1d", 0, 0, 0.5], ["Zn", "2g", 0, 0.5, 0.8679], ["Sn", "1b", 0.5, 0.5, 0], ["Sn", "2g", 0, 0.5, 0.6358]], "relaxed_in": "r²SCAN", "starting_structure": "a calculated one from the Alexandria database"}, "values": {"filled_shells": {"Ag 4d": {"electrons_per_atom": 9.9, "centre_eV": -4.96, "lower_mark_eV": -5.8, "upper_mark_eV": -4.1}, "Zn 3d": {"electrons_per_atom": 10.0, "centre_eV": -7.69, "lower_mark_eV": -7.9, "upper_mark_eV": -7.4}, "Sn 5s": {"electrons_per_atom": 1.7, "centre_eV": -7.71, "lower_mark_eV": -9.4, "upper_mark_eV": -3.3}, "Sn 5p": {"electrons_per_atom": 4.0, "centre_eV": -2.66, "lower_mark_eV": -5.9, "upper_mark_eV": -0.7}}, "states_at_the_fermi_level_per_eV_per_atom": 0.3, "mean_states_per_eV_per_atom_in_ranges_from_the_fermi_level": {"−1.5 to 0 eV": 0.36, "−0.3 to 0 eV": 0.29, "0 to 0.3 eV": 0.32, "0 to 1.5 eV": 0.24}, "shares_at_the_fermi_level_percent": {"Sn 5p": 39, "Sr 4d": 26, "Sn 5s": 2, "Ag 4d": 1, "Zn 3d": 1, "the rest": 31}, "states_at_the_fermi_level_per_eV_per_atom_of_its_element": {"Sr 4d": 0.38, "Ag 4d": 0.042, "Zn 3d": 0.009, "Sn 5s": 0.022, "Sn 5p": 0.38}}, "ground_state": {"method": "r²SCAN", "program": "our DFT code", "energy_above_hull_meV_per_atom": 19, "magnetic_order": "none"}, "notes_on_the_results": {"notes": ["Within 1.5 eV of the Fermi level the density of states, per eV and atom and averaged over about 0.1 eV, is highest (0.44) at −1.40 eV. Within 1.5 eV of the Fermi level it is lowest (0.16) at +0.90 eV."]}, "run_times": {"this_property": ["Our DFT code, r²SCAN single point with density of states, 2 runs (10 atoms, 192 k-points, 1,350-point k-mesh for the density of states): 25 to 35 s each on 16 vCPUs (AMD EPYC).", "Of these, the runs added for the analysis of the shells (methods run: r²SCAN) used 9.3 vCPU-minutes.", "Of these, the runs added for the analysis of the Fermi level (methods run: r²SCAN) used 6.7 vCPU-minutes.", "A calculation may also rest on runs that weren't added for it."]}}